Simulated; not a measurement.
{"property": "adsorption energy", "adsorbate": "MoO2Cl2", "adsorbate_name": "dichlorodioxomolybdenum", "adsorbate_formula": "Cl2MoO2", "surface": "bare hexagonal La₂O₃(0001)", "series": ["Adsorption of compounds of Mo on bare hexagonal La₂O₃(0001), changing the ligands", "Adsorption of MoO2Cl2 on bare oxides, changing the oxide", "Adsorption of MoO2Cl2 on hexagonal La₂O₃(0001), changing how the surface is ended"], "definition": "The energy of the slab with one adsorbate, less those of the relaxed clean slab and the free adsorbate, so that a negative one means binding. It has no zero-point, thermal or spin–orbit term.", "method": "Plane-wave PAW DFT, with a dipole correction and Gaussian smearing of 0.01 eV, extrapolated to none. r²SCAN+rVV10 relaxed the slabs at a cutoff of 570 eV with the Γ point. rev-vdW-DF2, RPBE-D3, HSE06-D3 and ωB97M-V are self-consistent single points on those structures, at 510 eV (570 for ωB97M-V). D3 is the dftd3 library's, with zero damping for RPBE and Becke–Johnson damping for HSE06. The free adsorbate is in a box, at Γ. The DFT code's cutoffs are the middle of a smooth edge, and its single points have its search for lower electronic states. The slab's runs have no spin, and that with the adsorbate was tested for a magnetic state.", "slab": "The slab was cut from the bulk crystal, with 2 layers of five planes, of which the lowest is held. Its back is bare and relaxed. Its cell has 54 O and 36 La, and one adsorbate on one side, which is 0.83 per nm².", "search": "The learned potential PET-MAD with D3 and another learned potential proposed poses from 208 starts and 48 further moves. DFT took a few steps in 10 trials, and went on to relax 2. The search was for the whole molecule, and didn't look for its reactions, whose products may lie much lower. Starts were put in contact, so a barrier may lie between the gas and a structure here.", "known_errors": "Against 25 measured energies of small molecules on bare MgO, TiO₂ and ZnO, r²SCAN+rVV10 passed our check. It missed them by 0.12 eV on average (20% of their mean), always binding too strongly, and changes between like cases by 0.08 eV (23%). The other methods' errors in the energies were 9% in rev-vdW-DF2, 17% in RPBE-D3, 24% in HSE06-D3 and 19% in ωB97M-V. None of those adsorbates had Cl or Mo, so this case counts as unchecked. In 76 adsorptions of molecules on silicon and, less often, its oxide and nitride, mostly weak ones, the mean differences from our values corrected to CCSD(T) were 8% (0.05 eV) for r²SCAN+rVV10, 10% for rev-vdW-DF2, 12% for ωB97M-V, 15% for RPBE-D3 and 17% for HSE06-D3. In 70 random cases, two searches that were at least as thorough as this one differed by over 0.05 eV in five (by up to 1.2 eV, or about 50%), and in a sixth only one of them found a minimum with the molecule whole. So a lower structure is missed in a few per cent or more. In 25 cases, 1.3 to 2 times the area moved the energy by 0.02 eV on average (1%), and 0.19 at most. In 27 cases on nine crystalline faces, a slab half as thick again moved it by 0.01 eV on average (1%) and 0.08 at most, but on rutile TiO₂(110) the thickness moved it by up to 0.3 eV (12%).", "adsorption_energy_eV": {"r²SCAN+rVV10": -2.61, "rev-vdW-DF2": -2.22, "RPBE-D3": -1.9, "HSE06-D3": -2.84, "ωB97M-V": -2.52}, "agreement": "The 5 functionals agree on the sign. They span 0.94 eV, or 36% of r²SCAN+rVV10's value.", "log10_of_the_desorption_rate_per_s": {"about": "Only an estimate, which takes the binding energy for the barrier. Its prefactor of 1e16 per second is assumed, and could be off by two or three powers of ten. Each 0.1 eV of error in the energy is about another, and r²SCAN+rVV10 mostly binds too strongly, so the true rate is probably higher, and may lie outside the range. A reaction may come first.", "150 °C": {"r²SCAN+rVV10": -15, "range_over_the_functionals": [-18, -7]}, "300 °C": {"r²SCAN+rVV10": -7, "range_over_the_functionals": [-9, -1]}}, "in_r²SCAN+rVV10": {"geometry": {"about": "A bond here is a distance within 0.4 Å of the sum of two covalent radii, or 0.3 Å with H.", "binding": "Its Mo is bonded to 1 O of the surface; 2 of its O are each bonded to 1 La of the surface; 1 of its Cl is bonded to 1 La of the surface.", "bonds_to_the_surface": {"adsorbate Mo (which had bonds to 2 Cl and 2 O) to surface O (which had bonds to 3 La)": {"ang": [1.9], "bond_index_ICOBI": [0.84]}, "adsorbate O (which had bonds to 1 Mo) to surface La (which had bonds to 6 O)": {"ang": [2.61, 2.61], "bond_index_ICOBI": [0.28, 0.28]}, "adsorbate Cl (which had bonds to 1 Mo) to surface La (which had bonds to 6 O)": {"ang": [2.98], "bond_index_ICOBI": [0.35]}}, "height_of_its_lowest_O_over_the_outermost_O_ang": 1.99, "its_most_changed_bonds_free_and_adsorbed_ang": {"Mo–Cl": [[2.249, 2.45], [2.249, 2.315]], "Mo–O": [[1.675, 1.723], [1.675, 1.723]]}, "largest_move_in_the_slab_but_for_H_ang": {"O": 0.3}, "shortest_distance_to_its_periodic_images_ang": 8.15}, "parts_of_the_energy_eV": {"straining_the_slab": 0.77, "straining_the_adsorbate": 1.49, "joining_the_two_in_those_shapes": -4.87}, "rVV10's_term_within_the_whole_eV": -0.42, "bader_charges_e": {"net_on_the_adsorbate's_atoms": -0.38, "at_its_closest_bonds_before_and_after": {"adsorbate Mo (which had bonds to 2 Cl and 2 O)": [2.46, 2.58], "surface O (which had bonds to 3 La)": [-1.38, -1.22], "adsorbate O (which had bonds to 1 Mo)": [-0.75, -0.9], "adsorbate Cl (which had bonds to 1 Mo)": [-0.48, -0.63]}}, "dipole_of_the_free_adsorbate_debye": 1.22, "shift_of_the_vacuum_level_on_adsorption_eV": 1.24, "vibrations": {"about": "Harmonic and unscaled. The slab is fixed but for atoms bonded to the adsorbate (unless 6.5 or more times as heavy as their partner), so some modes are partly the slab's. The zero-point change is with all of it fixed. The adsorbed list has only modes with over 12% of their kinetic energy on the adsorbate, so it may lack the Mo–O stretching against the surface, in which mostly the slab's lighter atom moves. Modes against the surface are rough, and those under 100 cm⁻¹ aren't listed.", "free_per_cm": [1036, 1007, 458, 440, 344, 240, 207, 177, 117], "adsorbed_per_cm": [937, 902, 433, 412, 384, 343, 327, 264, 251, 219, 167, 160, 158, 132, 109], "change_of_zero_point_energy_on_adsorption_eV": 0.03}, "other_relaxed_structures": [{"binding": "Its Mo is bonded to 1 O of the surface; 1 of its Cl is bonded to 2 La of the surface; 2 of its O are each bonded to 1 La of the surface. Within the slab 1 La–O bond formed.", "closest_bonds": ["adsorbate Mo (which had bonds to 2 Cl and 2 O) to surface O (which had bonds to 3 La), 1.84 Å", "adsorbate Cl (which had bonds to 1 Mo) to surface La (which had bonds to 6 O), 3.03 Å"], "energy_from_the_same_zero_eV": -2.56}], "structure": {"about": "In Å, from the slab's nearest atom, with z along the outward normal.", "cell_ang": [[11.786, 0.0, 0.0], [-5.893, 10.207, 0.0], [0.0, 0.0, 31.0]], "adsorbate": ["Mo 0.00 -0.48 1.84", "O 1.42 -1.44 1.66", "O -1.42 -1.43 1.66", "Cl 0.01 1.96 2.05", "Cl 0.00 -0.32 4.15"], "nearest_atoms_of_the_slab": ["O 0.00 0.00 0.00", "La 2.05 -1.28 -0.87", "La -2.05 -1.28 -0.87", "La 0.00 2.30 -0.91", "O -1.98 -3.55 -0.45", "O 1.98 -3.55 -0.46", "O 2.00 3.35 -0.42", "O -2.00 3.35 -0.41", "O 3.95 -0.08 -0.32", "O -3.95 -0.08 -0.32"]}}, "orbital_levels_from_the_vacuum_eV": {"about": "A thin slab's edges differ from a thick crystal's, and may be those of either face. An empty level within 1.2 eV of the vacuum is left out.", "r²SCAN+rVV10": {"clean_slab_over_the_whole_zone": {"highest_filled": -5.74, "lowest_empty": -1.34}, "free_adsorbate": {"highest_filled": -8.68, "lowest_empty": -4.51}, "clean_slab_on_the_mesh": {"highest_filled": -5.81, "lowest_empty": -1.34}, "with_the_adsorbate_on_the_mesh": {"highest_filled": -7.02, "lowest_empty": -4.56, "shares_of_those_on_the_adsorbate": [0.0, 0.86]}}, "HSE06": {"clean_slab_over_the_whole_zone": {"highest_filled": -6.36}, "free_adsorbate": {"highest_filled": -9.54, "lowest_empty": -4.26}, "clean_slab_on_the_mesh": {"highest_filled": -6.44}, "with_the_adsorbate_on_the_mesh": {"highest_filled": -7.66, "lowest_empty": -4.24, "shares_of_those_on_the_adsorbate": [0.0, 0.87]}}}, "runs_below": "They are those on the slab with its adsorbate, and any that ran out of memory. The references' had like inputs, and are left out with their warnings. The first steps were stopped after six on purpose, which the DFT code can call a failure.", "run_times": ["relaxations with a learned potential, and not DFT (95 atoms): 27 s on one shared H100.", "search for poses with the learned potential PET-MAD-S 1.6.0 and D3 (95 atoms): 1,260 s on 16 vCPUs (AMD EPYC).", "r²SCAN+rVV10 first steps from several poses in the DFT code, 3 runs (95 atoms): 149 to 364 s each on 8 vCPUs (AMD EPYC).", "r²SCAN+rVV10 relaxation (95 atoms): 84 s on 8 vCPUs (AMD EPYC).", "r²SCAN+rVV10 forces at displaced structures, for vibrations, in the DFT code (95 atoms): 1,156 s on 8 vCPUs (AMD EPYC).", "r²SCAN+rVV10 single point, 2 runs (95 atoms): 212 to 242 s each on 8 vCPUs (AMD EPYC).", "rev-vdW-DF2 and RPBE single points (95 atoms): 56 s on 8 vCPUs (AMD EPYC).", "HSE06 single point (95 atoms): 19 s on one H200.", "ωB97M-V single point (95 atoms): 26 s on one H200."]}